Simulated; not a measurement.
{"formula": "Ba2ZnWO6", "space_group": "Fm-3m", "property": "relaxed structure and ground state", "method": {"name": "r²SCANh", "program": "dft", "in_general": "The crystal is relaxed with density functional theory in a plane-wave PAW code, using r²SCANh, a hybrid of r²SCAN with a tenth of exact exchange, with spin. DFT starts from a learned potential's guess (PET-MAD or PET-OMat) where that lies near the starting structure, and from the starting structure too where the guess goes far. A few collinear magnetic orders are tried wherever a moment survives, and the relaxation keeps the starting symmetry unless such an order lowers it. All this is at 0 K, for perfectly ordered crystals, without zero-point energy, spin–orbit coupling, a Hubbard U or long-range dispersion forces. Here r²SCAN relaxes each crystal first and searches its magnetic orders. r²SCANh then relaxes it again on a coarser k-mesh, and its energy is corrected to the usual mesh by the change that r²SCAN shows between the two. That leaves an error of about 2 meV per atom in an insulator, and up to 20 in a metal. Where both functionals give a crystal no moments and a gap of over 0.15 eV, and r²SCAN shows that the coarser mesh displaces its structure, that is corrected in the same way."}, "structure": {"cell": {"a": 8.109}, "sites": [["Ba", "8c", 0.25, 0.25, 0.25], ["Zn", "4a", 0, 0, 0], ["W", "4b", 0.5, 0.5, 0.5], ["O", "24e", 0.2631, 0, 0]], "relaxed_in": "r²SCANh", "starting_structure": "a calculated one from the Materials Project", "before_relaxation": {"space_group": "Fm-3m", "cell": {"a": 8.261}, "sites": [["Ba", "8c", 0.25, 0.25, 0.25], ["Zn", "4a", 0, 0, 0], ["W", "4b", 0.5, 0.5, 0.5], ["O", "24e", 0.2623, 0, 0]]}}, "values": {"volume_Å3_per_atom": 13.33, "density_g_per_cm3": 7.72, "formation_energy_eV_per_atom": -2.702, "band_gap_eV": 4.31, "least_direct_gap_eV": 4.39, "magnetic_order": "none"}, "notes_on_the_results": {"notes": ["Relaxed Ba₂ZnWO₆: space group Fm-3m, 10 atoms in the primitive cell, 13.33 Å³ per atom, 7.72 g/cm³", "Neighbours: Ba has 12 O at 2.87 Å [BaO₁₂ cuboctahedron]. Zn has 6 O at 2.13 Å [ZnO₆ octahedron]. W has 6 O at 1.92 Å [WO₆ octahedron]. O has 1 W at 1.92 Å, 1 Zn at 2.13 Å (W–O–Zn 180°) and 4 Ba at 2.87 Å. The shortest Ba–Zn distance is 3.51 Å and Ba–W 3.51 Å.", "Formation energy: −2.702 eV per atom, from bcc Ba (space group Im-3m), hcp Zn (space group P6_3/mmc), bcc W (space group Im-3m) and O₂ molecules.", "Magnetism: no moments.", "r²SCAN had relaxed the crystal to 13.42 Å³ per atom.", "Band gap (r²SCANh): 4.31 eV, indirect, from a point near k = (0.44, 0.44, 0.05) to X. The least direct gap is 4.39 eV, at X. On this structure r²SCAN's gap is 3.47 eV, and its least direct gap is 3.59 eV. Here k is in the reciprocal axes of the conventional cell."]}, "run_times": {"this_calculation": ["r²SCAN single point, 4 runs (10 atoms): from 3 s (3×3×3 k-mesh) to 14 s (4×4×4 k-mesh, spin-polarised) on 4 vCPUs (Intel Xeon), summing to 29 s.", "r²SCAN relaxation (10 atoms, 4×4×4 k-mesh, 4 steps): 7 s on 4 vCPUs (AMD EPYC).", "r²SCANh relaxation (10 atoms, 3×3×3 k-mesh, 4 steps): 18 s on 16 vCPUs (AMD EPYC).", "r²SCAN single point with band energies, 3 runs (10 atoms, 4×4×4 k-mesh): from 4 s (bands at 34 k-points) to 5 s (bands at 17 k-points) on 4 vCPUs, summing to 14 s.", "r²SCANh single point with band energies (10 atoms, 4×4×4 k-mesh, bands at 1 k-point): 27 s on 16 vCPUs (AMD EPYC).", "Together these used 15 vCPU-minutes."]}}